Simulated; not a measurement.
{"formula": "Rb2TbScTe4", "space_group": "P2/m", "property": "point defect", "of": {"defect": "N on Te's site", "site": ["Te", "2m", 0.2438, 0, 0.6996]}, "method": {"name": "r²SCAN+rVV10 supercell at one k-point, searched from several starting structures in PBEsol, corrected for its size, and set against HSE06's band edges", "program": "VASP 6.6.1, with our DFT code for the band edges and the permittivity, and pydefect 0.10.1 for the correction", "known_error": "Twenty-four acceptors' levels were 0.26 eV from measured ones on average, and mostly too deep; formation energies were 0.5 eV off for Schottky and Frenkel pairs, nearly all in halides, and a like calculation of neutral oxygen vacancies was 0.8 eV off."}, "notes": ["Charges from +1 to −1 were calculated, in a supercell of 48 atoms whose images lie 9.8 Å apart. There, at one mean-value k-point, away from Γ, VASP relaxed eleven defect structures with PBEsol, and then, with r²SCAN+rVV10, the best at each charge that the defect held. A relaxation stops, often at its first step in the second functional, once it is predicted to gain under 4 meV more in the first or 8 meV in the second, and that gain is counted. One that runs out of steps may have up to 50 meV left. The size correction (after Kumagai and Oba) uses a static permittivity of 7.8 to 15.7 by axis. Of two sites it is on the one that is lowest at a charge of −1, by 0.05 eV in PBEsol. Its other charges were started only there, and on another site its levels may differ.", "N₂ is taken as no richer than at 1000 K and 1 bar, and all else is at 0 K.", "Only the nearest neighbours are listed, so longer bonds may be left out.", "The remaining notes are on the crystal's structure and ground state.", "Tb is calculated as trivalent, with its 4f electrons held in the core, so their moment and levels are left out. Its PAW file is pslibrary's, regenerated with an added f projector that was set by agreement with VASP.", "The gap in r²SCAN+rVV10 is typically 20 to 30% too narrow, by our tests."], "values": {"host_band_gap_eV": 1.72, "stable_charges": [0, -1], "transition_levels": [{"charges": "0/-1", "above_valence_band_eV": 0.04, "below_conduction_band_eV": 1.68, "kind": "shallow acceptor"}], "formation_energy_with_fermi_level_at_valence_band_top_eV": {"+1": 3.34, "0": 2.72, "-1": 2.76}, "formation_energy_with_fermi_level_in_mid_gap_eV": 1.9, "growth_for_these_energies": {"favours_the_defect": "most", "chemical_potentials_from_elements_at_0_K_eV": {"N": -1.03, "Te": -0.35}, "in_equilibrium_with": ["the phases into which the crystal would decompose, in its place", "solid RbScTe₂ (structure by analogy)", "solid ScN from the Materials Project", "solid Rb₂Te₂ from the Materials Project"]}}, "structure": {"cell": {"a": 7.626, "b": 4.399, "c": 8.792, "beta": 106.77}, "sites": [["Rb", "1a", 0, 0, 0], ["Rb", "1e", 0.5, 0.5, 0], ["Tb", "1f", 0, 0.5, 0.5], ["Sc", "1g", 0.5, 0, 0.5], ["Te", "2m", 0.2438, 0, 0.6996], ["Te", "2n", 0.2789, 0.5, 0.3059]], "relaxed_in": "r²SCAN+rVV10", "starting_structure": "a calculated one from the Alexandria database"}, "ground_state": {"method": "r²SCAN+rVV10", "program": "our DFT code", "energy_above_hull_meV_per_atom": 8, "magnetic_order_without_4f_moments": "none"}, "notes_on_the_results": {"notes": ["Aligned by the mean electrostatic potential, HSE06's valence-band top lies 0.19 eV below r²SCAN+rVV10's, and its conduction-band bottom 0.24 eV above r²SCAN+rVV10's, whose gap is 1.28 eV with the supercell's settings. Spin–orbit coupling is left out, and may narrow that gap by up to a few tenths of an eV. The 4f electrons of Tb are held in the core, so any band edge, level or trapping that they would bring is left out. Unless it is said below, a deep level stays put while those edges move, so its depth changes by that edge's shift.", "The level (0/−1) is shallow: no deeper state of its hole was found by a search that began in PBEsol, and a hydrogen-like model with a calculated band mass of 0.47 free-electron masses binds it by roughly 0.041 eV. No positive state was found to be stable in the gap (though the crossing (+1/−1) lies only 0.29 eV inside the valence band).", "At a charge of −1, it has 1 Sc at 2.00 Å and 2 Tb at 2.22 Å, where Te had 1 Sc at 2.98 Å, 2 Tb at 3.08 Å and 3 Rb at 3.56 to 3.64 Å (of which 3 Rb are now 4.28 to 4.41 Å away), and lies 1.0 Å off the site.", "At a charge of +1 it or the atoms near it can rearrange, but the best such structure that was found misses being stable by 0.61 eV where it comes nearest: it has 1 Sc at 2.02 Å, 1 Te at 2.11 Å and 1 Tb at 2.22 Å, where Te had 1 Sc at 2.98 Å, 2 Tb at 3.08 Å and 3 Rb at 3.56 to 3.64 Å (of which 3 Rb are now 4.48 to 5.62 Å away and 1 Tb is now 4.08 Å away), and lies 2.2 Å off the site.", "These energies put the crystal 8 meV per atom above its competing phases of other formulas, which is within the functional's error, so it is taken as level with them, which narrows the chemical potentials' range or fixes them."]}, "run_times": {"this_property": ["Our DFT code, r²SCAN single point, 2 runs (8 atoms): 7 s (36 k-points) and 17 s (140 k-points) on 4 vCPUs (Intel Xeon).", "Our DFT code, r²SCAN single point with band energies (8 atoms, 36 k-points, bands at 96 k-points): 14 s on 16 vCPUs (Intel Xeon).", "Our DFT code, r²SCAN single point with band energies, 2 runs (8 atoms): 12 s (36 k-points, bands at 21 k-points) and 13 s (72 k-points, bands at 4 k-points) on 4 vCPUs (Intel Xeon).", "Our DFT code, HSE06 single point with band energies (8 atoms, 48 k-points, bands at 1 k-point): 1.9 min on 16 vCPUs (Intel Xeon).", "Our DFT code, r²SCAN DFPT Γ-point phonons, permittivity and Born charges with their ground state (8 atoms, 80 k-points, 384-point k-mesh for the field's response in a reduced basis, 672-point k-mesh for the sum of the electric susceptibility): 9.0 min on 16 vCPUs (Intel Xeon).", "pydefect, finite-size charge corrections, 10 runs: 2 to 3 s each on 4 vCPUs (AMD EPYC), summing to 24 s.", "Its runs, timed or not, include those on the perfect crystal, and any on an element, but not those behind its hull of competing phases."]}}